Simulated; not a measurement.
{"formula": "MgV2I6", "space_group": "C2/m", "property": "effective masses", "method": {"name": "r²SCAN+U+rVV10 without spin–orbit coupling or phonons, as the bare bands' conductivity masses, averaged over each edge's carriers at 300 K", "program": "The DFT code and BoltzTraP2 26.3.1"}, "notes": ["A carrier's mass is the harmonic mean over directions.", "The distance to the next band is the least at one k-point, among the states within 0.1 eV of the edge.", "Spin–orbit coupling on its heavy atoms can change the masses markedly.", "The moments are held in their order, which a real crystal may have lost at 300 K. Another order, even of nearly the same energy, can halve or double a heavy mass.", "Values are capped at 50 mₑ. A heavier mass is only rough, and the interpolation's noise can make it far too light.", "These masses can depend strongly on the U, and with the same U two codes differed by a quarter in one of our tests. Real carriers in such a crystal may hop as small polarons, which are left out.", "The remaining notes are on the crystal's structure and ground state.", "In our tests on five chlorides and bromides, the gap in r²SCAN with a U was up to 1.5 eV too narrow.", "r²SCAN+U+rVV10 can choose the wrong magnetic order, or give one to a crystal that really has none."], "caution": "Some of these results are doubtful; see the notes after them.", "values": {"electron_mass_mₑ": 2.0, "electron_masses_by_direction_mₑ": {"along b": 0.99, "along c": 1.9, "normal to the bc plane": "over 50"}, "electron_mass_within_layers_mₑ": 1.7, "electron_density_of_states_mass_mₑ": 4.3, "effective_density_of_conduction_states_at_300_K_per_cm3": 2.2e+20, "distance_to_the_next_conduction_band_of_its_spin_eV": 0.02, "hole_mass_mₑ": 4.8, "hole_masses_by_direction_mₑ": {"along b": 2.8, "along c": 3.8, "normal to the bc plane": "over 50"}, "hole_mass_within_layers_mₑ": 4.5, "hole_density_of_states_mass_mₑ": 5.6, "effective_density_of_valence_states_at_300_K_per_cm3": 3.3e+20, "distance_to_the_next_valence_band_of_its_spin_eV": 0.01}, "structure": {"cell": {"a": 18.047, "b": 4.116, "c": 8.313, "beta": 104.12}, "sites": [["Mg", "2a", 0, 0, 0], ["V", "4i", 0.3335, 0, 0.6668], ["I", "4i", 0.1662, 0, 0.0925], ["I", "4i", 0.1699, 0, 0.5748], ["I", "4i", 0.4974, 0, 0.7512]], "relaxed_in": "r²SCAN+U+rVV10 (U = 1 eV on V)", "starting_structure": "a calculated one from the Alexandria database"}, "ground_state": {"method": "r²SCAN+U+rVV10", "program": "dft", "energy_above_hull_meV_per_atom": 0, "magnetic_order": "antiferromagnetic"}, "notes_on_the_results": {"notes": ["Electrons: 0.99 mₑ along b, 1.91 along c and 430 normal to the bc plane, with a harmonic mean of 1.95. Within the layers the mass runs from 0.99 mₑ along b to 5.78 at 22° from [101], with a harmonic mean of 1.69. Their density-of-states mass, with all bands and valleys, is 4.31 mₑ. At the edge's own wavevector, the next band of its spin lies 0.03 eV higher. Among the states within 0.1 eV of the edge, that vertical distance falls to about 0.02 eV.", "Holes: 2.81 mₑ along b, 3.78 along c and 310 normal to the bc plane, with a harmonic mean of 4.81. Within the layers the mass runs from 2.81 mₑ along b to 11.1 at 22° from [101], with a harmonic mean of 4.48. Their density-of-states mass, with all bands and valleys, is 5.60 mₑ. At the edge's own wavevector, the next band of its spin lies 0.13 eV lower. Among the states within 0.1 eV of the edge, that vertical distance falls to about 0.01 eV.", "The magnetic cell is twice as large as the crystal's primitive cell. That folds the bands, so the next band can be the same one, brought from another wavevector."], "on_the_method": {"known_error": "We have no test on magnets or on bands as narrow as its holes', whose masses depend strongly on the functional and the U, and whose real carriers often hop as small polarons."}}, "run_times": {"this_property": ["r²SCAN+U+rVV10 single point with band energies, 6 runs (18 atoms, 72 k-points, spin-polarised): from 25 s (bands at 2 k-points) to 4.2 min (bands at 320 k-points) on 16 vCPUs (Intel Xeon), summing to 14 min.", "BoltzTraP2, band interpolation and Boltzmann transport (18 atoms, 22 bands, 349 irreducible k-points): 7 s on 4 vCPUs (AMD EPYC).", "Together these used 3.7 vCPU-hours."]}}